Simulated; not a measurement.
{"formula": "Ca3ZnIn2", "space_group": "Cmmm", "property": "electric field gradients and quadrupole couplings", "method": {"name": "r²SCAN", "program": "dft", "known_error": "In our tests on 74 crystals, 83 quadrupole couplings of various elements lay typically 10% from the measured ones, and within 25% four times in five, though small ones can be far off."}, "notes": ["The gradients are for atoms at rest. Vzz is the tensor's principal value of largest size. A coupling is the size of eQVzz/h, for the isotope's tabulated quadrupole moment Q (Stone, IAEA, INDC(NDS)-0833, 2021). A site's number counts its element's sites in the structure's order.", "Spin–orbit coupling is left out, which can move the gradients at and beside In. In our tests it moved some heavy elements' by next to nothing, and Bi's in Bi₂Se₃ by over half."], "caution": "Some of these results are doubtful; see the notes after them.", "values": {"sites": {"Ca1": {"Vzz_1e21_V_per_m2": -0.25, "asymmetry": 0.46, "isotope": "43Ca", "quadrupole_coupling_size_MHz": 0.245, "highest_NQR_line_MHz": 0.051}, "Ca2": {"Vzz_1e21_V_per_m2": -0.1, "asymmetry": 0.33, "isotope": "43Ca", "quadrupole_coupling_size_MHz": 0.096, "highest_NQR_line_MHz": 0.02}, "Zn": {"Vzz_1e21_V_per_m2": -1.24, "asymmetry": 0.46, "isotope": "67Zn", "quadrupole_coupling_size_MHz": 3.66, "highest_NQR_line_MHz": 1.06}, "In": {"Vzz_1e21_V_per_m2": 1.04, "asymmetry": 0.18, "Vzz_axis": "along c", "isotope": "115In", "quadrupole_coupling_size_MHz": 19.4, "highest_NQR_line_MHz": 3.23}}}, "structure": {"cell": {"a": 5.342, "b": 15.987, "c": 3.803}, "sites": [["Ca", "2a", 0, 0, 0], ["Ca", "4i", 0, 0.3408, 0], ["Zn", "2c", 0.5, 0, 0.5], ["In", "4j", 0, 0.1708, 0.5]], "relaxed_in": "r²SCAN", "starting_structure": "a calculated one from the Alexandria database"}, "ground_state": {"method": "r²SCAN", "program": "dft", "energy_above_hull_meV_per_atom": 26, "magnetic_order": "none"}, "notes_on_the_results": {"notes": ["At In, a coarser mesh of k-points changes the gradient by 10%.", "By Löwdin's projections, In's p orbital along the axis of Vzz holds 0.79 electrons, and the two across it 0.86 each on average. These counts move charge from anions to cations, so they compare only between sites with like neighbours, and to about 0.03 electron. In our tests an imbalance of under 0.2 electron followed the gradient poorly.", "At Ca1, Ca2 and Zn, a coarser mesh of k-points may change the gradient by up to a quarter, or by 0.04 × 10²¹ V/m² where it is small."]}, "run_times": {"this_property": ["r²SCAN single point with electric field gradients, 2 runs (6 atoms): 10 s (1,188 k-points) and 13 s (2,496 k-points) on 16 vCPUs (AMD EPYC).", "r²SCAN single point (6 atoms, 486 k-points): 22 s on 4 vCPUs (AMD EPYC).", "Together these used 7.6 vCPU-minutes."]}}